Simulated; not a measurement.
{"kind": "the pinning of a ferroelectric domain wall by a point defect", "material": "LiNbO₃", "phase": "the lithium niobate structure (R3c, on hexagonal axes), whose non-polar parent is R-3c", "condition": "on its own relaxed lattice", "wall": "180° wall on (11-20), the Y wall", "defect": "Zn in place of Li, with a charge of +1", "site": "at (0.25, 0.25, 0.25) of the non-polar parent's rhombohedral cell", "method": "Plane-wave PAW DFT at 0 K, with no applied field and no zero-point energy, in our DFT code, whose builds are named with the runs below. The main method is r²SCAN+rVV10, on whose forces the structures were relaxed. The periodic cell has 220 sites and two walls, and is 28 Å long. Its vectors are held at the clean cell's, midway through a step. The defect repeats every 8.9 Å along the wall, one to 82 Å², and every energy is for that area. A uniform background balances its charge, with no correction. Its images make a charged sheet, whose field can attract a wall that is more polarisable than a domain. One wall was put at 4 places, 2.6 Å apart. At each, the defect began on its own site, wherever the switching had carried that, and its diffusion wasn't searched. Deep in a domain the defect lies 9.0 Å or more from either wall. Each time DFT relaxed it, the learned potential PET-MAD then relaxed 11 shaken copies, and DFT tried the lowest other forms that it found, and those from the wall's other places, if any. Switching carries the defect along, and a wall that leaves it behind wasn't calculated. A wall's stated distance leaves out any slide or lean of under a fifth of a step. At its lowest place, the host's moves and any empty site count from a clean cell whose wall lies only about there, which can shift them by 0.1 Å or more. A climbing elastic band joins each place to the next. It began on the clean wall's path, and on another too where PET-MAD found a lower one from other orders of the moving rows. The values in r²SCAN, PBEsol, LDA and HSE06 are single points on the main method's structures, stretched to each one's own lattice, which tend to agree better than separate relaxations would. A step has separate humps for Li's and Nb's crossings, and the LDA's higher one can differ from the main method's, so no barrier is given in the LDA, and its energies at the bands' tops may lie under its own tops. Our DFT code's energies are on a shifted 2×2×1 k-mesh, at a cutoff of 540 eV (510 in HSE06). Its search for lower electronic states was on for each of those points, which were closed shells, without spin.", "numerical_checks": "For 55 cases in AlN, GaN and ZnO, a cell of 1.5 or 2 times the area, with longer columns, changed 54 bindings by 0.012 eV on average (7% of their mean size, and 0.15 eV at most, though some under 0.04 eV rose by half or more), and one by 0.22 eV, or 46% (GaN's N vacancy with a charge of +3, which took another form in the wider cell). But the barrier through the defect, less the clean wall's, fell in 46 of the 47 that have one, on average by about 100% of its mean size, and in nine enough to change its sign. For three defects in PbTiO₃, at 2.25 times the area, those two changes were 27% and 87%. For six at HfO₂'s Pbca wall, at twice the area, they were 7% and 104%, and for a charged vacancy the second changed sign. At another of HfO₂'s (010) walls three bindings fell by 8 to 38%, most for a charged vacancy that had held the wall partway through a step. So barriers, and such bindings, hold only for the cell that is named. Other walls of fluorites, and the niobates, hadn't been compared so. In 16 cases VASP's bindings on the same structures differed by 4% on average. Three times as many shaken copies changed none of 15 defects in AlN, HfO₂ and PbTiO₃ by over 1 meV, but shakes can miss a lower form altogether. Only fluorites can have had such starts, and the method says if they did. ", "series": ["The 180° wall on (11-20), the Y wall, in LiNbO₃, on its own relaxed lattice, with a defect at (0.25, 0.25, 0.25) of the non-polar parent's rhombohedral cell, in a supercell of 220 sites, changing the defect"], "lab_check": "No measured barrier or binding energy was found, nor any directly measured wall energy, so those are unchecked. The main method met all three marks on walls' structure, which were set beforehand. Across LiNbO₃'s Y wall Nb's shift changes by 55.5 pm, against an imaged 55 (1% more), and goes from −90% to +90% in 4.8 Å, against 2.6 to 5.2 (arXiv:1807.06525). The Y wall is 11% lower than the X wall, and is the one that real domains favour (as quoted in arXiv:1611.02059).", "frame": "The wall lies in the xy plane, with the domain A above it and B below, and a step moves it upwards, so that B grows. From the non-polar parent, A's cations are shifted against its anions towards +x, and B's towards −x, and at a 90° wall both towards +z as well. A row is a line of atoms along x.", "meanings": "The binding energy is how far the lowest of the wall's places lies below the defect deep in the domain that it prefers. It's about zero or negative for a defect that repels the wall. The highest climb is the largest rise from any place to a later one as the wall passes, where steps beyond those calculated are taken to have the clean barrier.", "binding_energy_eV": {"r²SCAN+rVV10": 0.007, "r²SCAN": 0.008, "PBEsol": 0.008, "LDA": 0.005, "HSE06": 0.009}, "energy_deep_in_B_less_that_deep_in_A_eV": {"r²SCAN+rVV10": 0.001, "r²SCAN": 0.001, "PBEsol": 0.003, "LDA": 0.004, "HSE06": 0.001}, "clean_wall's_barrier_eV": {"r²SCAN+rVV10": 0.212, "r²SCAN": 0.214, "PBEsol": 0.172}, "barrier_of_the_step_through_the_defect_upwards_and_downwards_eV": {"r²SCAN+rVV10": [0.222, 0.241], "r²SCAN": [0.22, 0.242], "PBEsol": [0.177, 0.192], "HSE06": [0.218, 0.242]}, "highest_climb_to_pass_the_defect_upwards_and_downwards_eV": {"r²SCAN+rVV10": [0.281, 0.275], "r²SCAN": [0.279, 0.273], "PBEsol": [0.227, 0.216], "HSE06": [0.274, 0.273]}, "as_the_wall_passes": {"states": ["defect deep in A", "wall 3.9 Å below the defect", "top of band 1", "wall 1.3 Å below the defect", "top of band 2", "wall 1.3 Å above the defect", "top of band 3", "wall 3.8 Å above the defect", "defect deep in B"], "energies_eV": {"r²SCAN+rVV10": [0.0, -0.007, 0.199, 0.051, 0.273, 0.032, 0.227, -0.002, 0.001], "r²SCAN": [0.0, -0.008, 0.188, 0.05, 0.271, 0.029, 0.224, -0.002, 0.001], "PBEsol": [0.0, -0.008, 0.163, 0.042, 0.219, 0.027, 0.186, 0.003, 0.003], "LDA": [0.0, -0.005, 0.164, 0.043, 0.205, 0.035, 0.17, 0.011, 0.004], "HSE06": [0.0, -0.009, 0.175, 0.047, 0.265, 0.023, 0.222, -0.007, 0.001]}}, "in_r²SCAN+rVV10": {"clean_wall_energy_mJ_per_m2": 174, "single_domain": {"lattice_Å": {"a": 5.117, "c": 13.838}, "change_of_polarisation_as_the_wall_passes_by_Berry_phases_µC_per_cm2": 165.4}, "deep_in_A": {"Zn in place of Li": {"distances_to_the_nearest_counter_ions_Å": [2.0, 2.0, 2.0, 2.22, 2.23, 2.26], "Bader_charge": 1.39}, "furthest_move_of_a_host_atom": "Nb, by 0.08 Å"}, "deep_in_B": {"Zn in place of Li": {"distances_to_the_nearest_counter_ions_Å": [2.0, 2.0, 2.0, 2.23, 2.23, 2.26], "Bader_charge": 1.38}, "furthest_move_of_a_host_atom": "Nb, by 0.08 Å"}, "at_the_lowest_of_the_wall's_places": {"Zn in place of Li": {"distances_to_the_nearest_counter_ions_Å": [1.99, 1.99, 2.01, 2.19, 2.22, 2.31], "Bader_charge": 1.38}, "furthest_move_of_a_host_atom": "Nb, by 0.07 Å"}}, "from_the_last_filled_level_to_the_first_empty_one_on_the_k-mesh_deep_in_A_deep_in_B_and_at_the_lowest_place_eV": {"r²SCAN+rVV10": [3.55, 3.56, 3.48], "HSE06": [4.59, 4.59, 4.55], "with_the_walls_and_no_defect": {"r²SCAN+rVV10": 3.61, "HSE06": 4.6}}, "structure_in_r²SCAN+rVV10": {"about": "The atoms within 3.9 Å of the defect at the lowest of the wall's places, in Å from it.", "atoms": ["Zn 0.000 0.000 0.000", "O -0.659 -0.023 -1.877", "O -0.714 1.586 0.973", "O -0.680 -1.670 0.880", "O 1.601 1.189 -0.917", "O 1.583 0.112 1.548", "O 1.631 -1.492 -0.673", "Nb 3.067 -0.025 -0.024", "Nb 0.743 1.480 2.585", "Nb 0.732 1.437 -2.669", "Nb 0.747 -3.034 -0.026", "O -0.613 2.706 -1.634", "O -0.685 0.009 3.203", "O -0.667 -2.865 -1.580", "O -2.954 1.470 -0.692", "Nb -1.596 2.978 -0.056", "Nb -1.583 -1.511 2.579", "O -2.988 -0.231 1.614", "Nb -1.609 -1.543 -2.590", "O -2.981 -1.369 -1.032", "Li -2.230 1.369 -2.565", "Li -2.269 1.450 2.514", "Li 2.332 2.875 -0.040", "Li 2.335 -1.505 2.531", "Li -2.294 -2.980 -0.028", "Li 2.344 -1.569 -2.552", "O 1.627 2.966 1.869", "Nb -3.878 -0.017 -0.029"]}, "run_times": ["r²SCAN+rVV10 relaxation of the unit cell in our DFT code, with starts or steps proposed by the learned potential PET-MAD, and its Berry phases (10 atoms): 77 s on 8 vCPUs (AMD EPYC).", "r²SCAN+rVV10 relaxations and elastic bands of a clean wall in our DFT code, with starts or steps proposed by the learned potential PET-MAD (110 atoms): 1,343 s on 8 vCPUs (AMD EPYC).", "r²SCAN+rVV10 single points in our DFT code, with a search for lower electronic states, 3 runs (110 to 220 atoms): 279 to 1,645 s each on 16 vCPUs (AMD EPYC, Intel Xeon).", "r²SCAN+rVV10 relaxations and elastic bands of the clean wall in the defect's cell, in our DFT code, with starts or steps proposed by the learned potential PET-MAD (220 atoms): 1,283 s on 32 vCPUs (AMD EPYC).", "r²SCAN+rVV10 relaxations of the defect with the wall at one place, in our DFT code, with starts or steps proposed by the learned potential PET-MAD, 6 runs (220 atoms): 187 to 324 s each on 16 vCPUs (AMD EPYC, Intel Xeon).", "r²SCAN+rVV10 relaxations in our DFT code, where the defect's forms at the wall's places differed, from each other's: 5 s on 16 vCPUs (AMD EPYC).", "r²SCAN+rVV10 elastic bands of one step of the wall, in our DFT code, with starts or steps proposed by the learned potential PET-MAD, 3 runs (220 atoms): 1,629 to 2,381 s each on 16 vCPUs (AMD EPYC, Intel Xeon).", "r²SCAN relaxation of the unit cell in our DFT code, with starts or steps proposed by the learned potential PET-MAD, and its Berry phases (10 atoms): 94 s on 8 vCPUs (AMD EPYC).", "r²SCAN single points in our DFT code, with a search for lower electronic states, 2 runs (220 atoms): 487 to 1,739 s each on 16 vCPUs (AMD EPYC, Intel Xeon).", "PBEsol relaxation of the unit cell in our DFT code, with starts or steps proposed by the learned potential PET-MAD, and its Berry phases (10 atoms): 50 s on 8 vCPUs (AMD EPYC).", "PBEsol single points in our DFT code, with a search for lower electronic states, 2 runs (220 atoms): 149 to 706 s each on 16 vCPUs (AMD EPYC, AMD EPYC 9755).", "LDA relaxation of the unit cell in our DFT code, with starts or steps proposed by the learned potential PET-MAD, and its Berry phases (10 atoms): 43 s on 8 vCPUs (AMD EPYC).", "LDA single points in our DFT code, with a search for lower electronic states, 2 runs (220 atoms): 140 to 694 s each on 16 vCPUs (AMD EPYC, AMD EPYC 9755).", "HSE06 relaxation of the unit cell in our DFT code, with starts or steps proposed by the learned potential PET-MAD (10 atoms): 138 s on 8 vCPUs (AMD EPYC).", "HSE06 single points in our DFT code, with a search for lower electronic states (220 atoms): 99 s on one H200.", "HSE06 single points in our DFT code, with a search for lower electronic states (220 atoms): 11,306 s on 32 vCPUs (Intel Xeon)."]}